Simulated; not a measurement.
{"formula": "NpB2C", "space_group": "R-3m", "property": "Bader charges", "method": {"name": "r²SCAN, with Bader's analysis of the density", "program": "our DFT code", "known_error": "In our tests on over 100 crystals, our DFT code's and VASP's mean charges of an element differed by 0.01 e in the median, and by about 0.3 e at most, in perchlorates, where our DFT code's match a calculation with all the electrons."}, "notes": ["Sites are numbered by element in the order of the structure's list, and are given only where an element's atoms differ by 0.05 e or more.", "A Bader charge is not an oxidation state: in a salt it's usually smaller, and in an alloy it also counts how the atoms share the space.", "Our own script averages the atoms' charges, and gives any maximum of the density on a bond between two like atoms of a non-metal or metalloid to those atoms.", "Electrons between the atoms, as in an electride, count as an atom's unless the density has a maximum there.", "The values leave out spin–orbit coupling.", "The remaining notes are on the crystal's structure and ground state.", "A partly filled 5f shell has several states in r²SCAN, and a calculation can end in one that is up to 0.1 eV per atom above the lowest, with another gap and another ranking of the magnetic orders. In our tests, r²SCAN's volumes for metals with moments on uranium, plutonium or americium ran from 6% too small to 15% too large.", "The ground state's moments on neptunium are the spins alone, without the orbital moments that spin–orbit coupling brings. The real moments on neptunium, and their order, may be quite different, and in many such metals they vanish.", "DFT can miss strong correlation in the 5f bands of neptunium, so the real states at the Fermi level may be quite different.", "r²SCAN can give a metal moments that are too large, or that the real one lacks, and can choose the wrong order."], "caution": "The crystal's structure or ground state is in some doubt; see the notes after the results.", "values": {"mean_charges_e": {"Np": 1.7, "B": 0.34, "C": -2.37}, "charges_of_unlike_sites_e": {"Np1": 1.74, "Np2": 1.68}, "mean_basin_volumes_Å3": {"Np": 18.0, "B": 7.4, "C": 12.8}}, "structure": {"cell": {"a": 6.566, "c": 10.968}, "sites": [["Np", "3a", 0, 0, 0], ["Np", "6c", 0, 0, 0.3133], ["B", "18g", 0.2739, 0, 0.5], ["C", "9d", 0.5, 0, 0.5]], "relaxed_in": "r²SCAN", "starting_structure": "a calculated one from the Materials Project"}, "ground_state": {"method": "r²SCAN", "program": "our DFT code", "energy_above_hull_meV_per_atom": 0, "magnetic_order": "antiferromagnetic"}, "notes_on_the_results": {"notes": ["The remaining notes are on the crystal's structure and ground state.", "In its magnetic order, a distortion shifts atoms by up to 0.02 Å, which is averaged out in the structure that is given."]}, "run_times": {"this_property": ["Our DFT code, r²SCAN single point with Bader charges (24 atoms, 320 k-points, spin-polarised): 97 s on 16 vCPUs (AMD EPYC)."]}}